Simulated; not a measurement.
{"material": "amorphous Nb₅₂Ge₂₄Ti₂₄ oxide", "family": "optical oxide films and glasses", "design": {"base": "Nb", "second": "Ti", "second_percent": 24, "third": "Ge", "third_percent": 24, "fourth": null, "fourth_percent": 0}, "nominal_atomic_percent": {"Ge": 7.36, "Nb": 15.95, "O": 69.33, "Ti": 7.36}, "method": "One cell of this glass, which learned potentials quenched from the melt and DFT then relaxed. One cell's values scatter about the glass's. Springs kept the hot anions from pairing. So fast a quench leaves more disorder than a real glass has, and the composition may really crystallise or unmix. VASP then calculated the cells in r²SCAN+rVV10 at one k-point, without spin. A cell counts as relaxed if no force is over 0.15 eV/Å. A learned potential proposes how the ions follow a strain or a field, and directions in which it slides are pinned. That can leave one cell's modulus a fifth too high. The moduli are Voigt's averages, an upper bound. Neighbours are counted within 1.32 times the cation's usual distance to its three nearest anions, and their means are over the cations. The mean bond length averages each kind of bond's median. The formation energy is from the elements' crystals and molecules, whose runs had their own cutoff and k-meshes, with no correction. The electrons' responses are plain r²SCAN's. The spectrum is of independent electrons on a finer mesh, with the empty bands raised by HSE06's shift. Tauc's line is fitted where α is 30,000 to 200,000 per cm, and no gap is given where it ends well below the cells' lowest transitions. The index is at 633 nm, from ε∞ in a finite field, with that spectrum's dispersion.", "check_against_measurements": {"summary": "Against measurements on dense films and bulk glasses of oxides and oxynitrides, this method's mean error, and its root-mean-square error in a change, were: density 1% low and 5% (45 cases); Young's modulus 18% low and 21% (29 cases); index 1% high and 3% (34 cases); dielectric constant κ 3% low and 37% (76 cases); Tauc gap 13% low and 23% (31 cases, and 1 with no value). Over amorphous materials of all sorts, they were 1% high and 2% for 50 bond lengths, and 1% high and 13% for 53 coordination numbers. No formation energy or thermal conductivity was compared.", "properties": {"density": {"bar": "met", "least_change_taken_as_resolved": "12%"}, "Young's modulus": {"bar": "missed, with an error in a change of 21% (23% among films), against a bar of 11% and 64% for predicting no change", "least_change_taken_as_resolved": "26%"}, "refractive index": {"bar": "missed, with an error in a change of 4.1% among films, against a bar of 3.5% and 19% for predicting no change", "least_change_taken_as_resolved": "7%"}, "dielectric constant κ": {"bar": "missed, with an error in a change of 37% (45% among films), against a bar of 15% and 90% for predicting no change", "least_change_taken_as_resolved": "57%"}, "Tauc gap": {"bar": "missed, with an error in a change of 23%, against a bar of 9% and 39% for predicting no change", "least_change_taken_as_resolved": "26%"}, "mean bond length": {"bar": "missed, with an error in a change of 2.7% among films, against a bar of 2% and 22% for predicting no change", "least_change_taken_as_resolved": "4%"}, "mean coordination number": {"bar": "missed, with an error in a change of 13% (15% among films), against a bar of 10% and 69% for predicting no change", "least_change_taken_as_resolved": "17%"}}}, "atoms_in_the_cell": {"Ge": 8, "Nb": 16, "O": 72, "Ti": 8}, "density_g_per_cm3": 3.85, "youngs_modulus_gpa": 67.547, "mean_coordination": 5.031, "mean_bond_length_angstrom": 1.889, "formation_energy_ev_per_atom": -2.678, "bulk_modulus_gpa": 48.688, "shear_modulus_gpa": 26.619, "failures": [], "structure_from_the_learned_potential": {"cubic_cell_side_angstrom": 11.585, "positions_angstrom": {"Ge": [[1.624, 11.181, 3.695], [10.169, 7.919, 4.585], [0.392, 8.404, 9.982], [10.877, 7.538, 7.413], [9.033, 9.804, 2.225], [2.945, 7.389, 1.009], [3.934, 5.808, 3.145], [8.416, 4.971, 9.606]], "Nb": [[2.813, 2.619, 3.06], [8.08, 6.787, 1.0], [5.296, 4.441, 5.603], [11.104, 1.493, 8.231], [2.399, 5.962, 7.179], [4.835, 1.458, 7.788], [0.394, 4.876, 9.529], [3.309, 9.299, 5.813], [6.286, 9.753, 7.799], [6.415, 10.804, 4.496], [0.466, 4.862, 4.106], [5.461, 6.399, 8.397], [10.942, 1.937, 4.513], [7.891, 2.944, 0.239], [2.306, 11.136, 9.041], [0.154, 11.149, 0.531]], "O": [[2.502, 4.785, 3.14], [0.49, 11.497, 8.439], [7.543, 6.169, 8.705], [6.399, 5.972, 6.59], [3.465, 8.658, 11.532], [0.494, 4.418, 11.372], [8.285, 8.692, 1.133], [7.683, 8.49, 7.551], [9.689, 3.266, 0.536], [10.797, 2.086, 2.638], [5.977, 3.645, 0.331], [7.97, 3.281, 9.645], [7.9, 6.105, 2.555], [10.115, 5.213, 9.322], [10.612, 3.957, 4.739], [6.191, 6.84, 0.329], [5.682, 8.214, 9.221], [4.223, 5.288, 7.171], [1.711, 2.556, 1.636], [7.396, 2.565, 2.061], [0.062, 3.002, 9.177], [7.83, 1.247, 11.072], [4.926, 8.758, 6.804], [1.21, 2.896, 4.258], [7.043, 3.829, 5.225], [5.698, 1.737, 9.361], [5.343, 5.2, 9.739], [7.222, 10.345, 6.044], [0.613, 6.744, 10.553], [8.499, 7.567, 4.994], [10.02, 10.975, 1.389], [9.366, 1.091, 8.592], [11.322, 2.005, 6.517], [0.599, 6.492, 7.96], [5.191, 11.409, 7.032], [10.072, 6.662, 0.785], [2.049, 4.71, 8.672], [2.505, 7.648, 6.243], [3.454, 5.908, 0.182], [7.659, 10.441, 3.118], [8.085, 5.146, 11.335], [4.682, 2.893, 6.563], [3.561, 7.036, 8.743], [5.121, 5.06, 2.074], [9.142, 1.557, 4.994], [6.318, 1.099, 4.537], [10.66, 8.525, 8.832], [1.267, 10.958, 1.982], [2.143, 9.669, 4.3], [3.738, 7.444, 2.568], [10.995, 8.576, 6.016], [0.021, 4.688, 2.207], [4.602, 6.006, 4.715], [4.661, 3.467, 3.991], [4.126, 10.302, 9.227], [2.572, 10.425, 6.976], [11.245, 6.578, 4.19], [0.185, 0.224, 4.455], [1.647, 5.125, 5.74], [1.8, 11.329, 10.771], [2.844, 0.855, 3.797], [7.116, 1.762, 7.261], [3.055, 1.215, 8.468], [11.446, 1.331, 0.018], [7.102, 11.025, 8.935], [4.335, 2.139, 1.878], [10.222, 9.071, 3.293], [4.786, 9.986, 4.462], [11.482, 9.475, 11.247], [1.261, 7.316, 1.462], [1.89, 9.037, 9.277], [9.669, 6.35, 7.005]], "Ti": [[3.812, 8.597, 9.753], [0.111, 6.055, 0.835], [8.003, 6.955, 6.666], [7.502, 2.075, 5.554], [5.214, 5.397, 0.08], [5.676, 3.207, 2.243], [11.408, 2.879, 1.103], [7.563, 1.24, 9.208]]}}, "structure_relaxed_by_dft": {"cubic_cell_side_angstrom": 11.583, "positions_angstrom": {"Ge": [[1.618, 11.183, 3.7], [10.202, 7.94, 4.577], [0.39, 8.399, 9.997], [10.86, 7.535, 7.425], [9.059, 9.822, 2.226], [2.927, 7.395, 1.012], [3.928, 5.805, 3.153], [8.416, 4.971, 9.598]], "Nb": [[2.807, 2.621, 3.068], [8.071, 6.788, 1.002], [5.3, 4.442, 5.606], [11.102, 1.497, 8.222], [2.399, 5.958, 7.185], [4.856, 1.455, 7.782], [0.403, 4.883, 9.535], [3.317, 9.287, 5.816], [6.281, 9.746, 7.823], [6.431, 10.795, 4.503], [0.464, 4.861, 4.106], [5.477, 6.405, 8.389], [10.92, 1.943, 4.504], [7.893, 2.955, 0.236], [2.303, 11.124, 9.029], [0.182, 11.159, 0.52]], "O": [[2.486, 4.788, 3.136], [0.487, 11.499, 8.44], [7.532, 6.159, 8.695], [6.404, 5.961, 6.574], [3.43, 8.671, 11.532], [0.505, 4.415, 11.378], [8.294, 8.689, 1.158], [7.669, 8.459, 7.541], [9.696, 3.287, 0.516], [10.792, 2.101, 2.63], [5.976, 3.637, 0.323], [7.971, 3.275, 9.626], [7.883, 6.081, 2.55], [10.118, 5.239, 9.337], [10.597, 3.956, 4.742], [6.179, 6.852, 0.328], [5.678, 8.202, 9.248], [4.232, 5.291, 7.163], [1.703, 2.542, 1.644], [7.403, 2.596, 2.065], [0.049, 3.021, 9.158], [7.832, 1.252, 11.077], [4.93, 8.744, 6.826], [1.2, 2.893, 4.252], [7.052, 3.827, 5.244], [5.698, 1.72, 9.375], [5.325, 5.205, 9.725], [7.221, 10.337, 6.061], [0.645, 6.739, 10.567], [8.519, 7.589, 4.958], [10.043, 10.991, 1.38], [9.359, 1.095, 8.574], [11.322, 1.998, 6.506], [0.599, 6.49, 7.961], [5.19, 11.393, 7.039], [10.053, 6.645, 0.764], [2.061, 4.701, 8.675], [2.512, 7.641, 6.25], [3.454, 5.922, 0.17], [7.698, 10.469, 3.137], [8.05, 5.136, 11.329], [4.675, 2.894, 6.556], [3.556, 7.042, 8.723], [5.113, 5.062, 2.067], [9.118, 1.548, 4.991], [6.301, 1.098, 4.548], [10.635, 8.501, 8.862], [1.283, 10.975, 1.98], [2.147, 9.671, 4.305], [3.728, 7.443, 2.572], [11.001, 8.585, 6.032], [0.01, 4.678, 2.209], [4.61, 6.017, 4.719], [4.651, 3.484, 3.99], [4.125, 10.287, 9.22], [2.585, 10.418, 6.981], [11.268, 6.588, 4.187], [0.166, 0.224, 4.441], [1.655, 5.121, 5.736], [1.798, 11.328, 10.769], [2.84, 0.86, 3.81], [7.087, 1.75, 7.275], [3.076, 1.187, 8.454], [11.442, 1.34, 11.571], [7.111, 11.016, 8.935], [4.334, 2.141, 1.886], [10.267, 9.098, 3.287], [4.81, 9.956, 4.484], [11.498, 9.458, 11.28], [1.247, 7.304, 1.485], [1.877, 9.031, 9.264], [9.659, 6.345, 6.992]], "Ti": [[3.806, 8.587, 9.754], [0.099, 6.041, 0.85], [8.002, 6.959, 6.611], [7.484, 2.066, 5.563], [5.218, 5.398, 0.074], [5.672, 3.213, 2.237], [11.41, 2.879, 1.076], [7.571, 1.248, 9.214]]}}, "run_times": ["melt and quench on the learned potential PET-MAD-S 1.6 (with VASP's single points, to correct its pressure), 6 runs (98 to 104 atoms): 6,777 to 8,440 s each on 4 vCPUs (AMD EPYC).", "r²SCAN+rVV10 relaxation in VASP, 6 runs (98 to 104 atoms): 574 to 2,144 s each on 16 vCPUs (AMD EPYC, Intel Xeon).", "r²SCAN response to a field in VASP, 4 runs (98 to 101 atoms): 3,255 to 4,077 s each on 16 vCPUs (AMD EPYC, Intel Xeon).", "r²SCAN+rVV10 force constants in VASP, 4 runs (98 to 101 atoms): 1,203 to 2,041 s each on 16 vCPUs (AMD EPYC).", "r²SCAN+rVV10 elastic constants in VASP, 6 runs (98 to 104 atoms): 1,847 to 3,117 s each on 16 vCPUs (AMD EPYC, Intel Xeon).", "HSE06 levels in VASP, 4 runs (98 to 101 atoms): 279 to 486 s each on 16 vCPUs (AMD EPYC, Intel Xeon).", "r²SCAN optical spectrum in VASP, 4 runs (98 to 101 atoms): 1,080 to 1,907 s each on 16 vCPUs (AMD EPYC)."]}